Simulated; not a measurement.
{"formula": "NdPt2B", "space_group": "P6_222", "property": "surface energy and work function", "of": {"face": "(1 0 -1 1)", "termination": "half a plane of Nd, with NdPt at 0.70 Å beneath it as cut"}, "method": {"name": "r²SCAN on a slab", "program": "our DFT code", "known_error": "In our r²SCAN tests, work functions were 0.2 eV too low on average and up to 0.7 (37 faces of 16 crystals), and five elements' mean surface energies within 21% of measurement; compounds' are untested."}, "notes": ["The surface stress is rough: in our test on one face of a metal, it went from 0.8 to 1.9 N/m with the mesh and the thickness.", "The cut leaves half of one plane on each side, and a face that ends in a whole plane can have very different values.", "The slab is bare and stoichiometric. A learned potential (PET-OMat) chose its cut and starting positions, from which r²SCAN relaxed it. A reconstruction may have been missed, and no other thickness was tried.", "The values leave out spin–orbit coupling.", "The remaining notes are on the crystal's structure and ground state.", "Nd is calculated as trivalent, with its 4f electrons held in the core, so their moment and levels are left out. Its PAW file is pslibrary's, regenerated with an added f projector that was set by agreement with VASP.", "The ground state's values with spin–orbit coupling are our DFT code's without it, plus the changes that VASP finds in r²SCAN, since our DFT code can't add it with our PAW files that hold 4f electrons in the core."], "structure": {"cell": {"a": 5.448, "c": 8.009}, "sites": [["Nd", "3c", 0.5, 0, 0], ["Pt", "6i", 0.154, 0.308, 0], ["B", "3d", 0.5, 0, 0.5]], "relaxed_in": "r²SCAN", "starting_structure": "a measured one from the Crystallography Open Database", "slab": {"atoms": 72, "thickness_A": 12.2, "surface_cell": {"a": 5.45, "b": 18.59, "gamma": 90.0}}}, "values": {"surface_energy_J_per_m2": 1.62, "work_function_eV": 2.82, "tensile_surface_stress_averaged_over_directions_N_per_m": 1.8, "outer_atoms_move_out_from_slab_middle_A": {"Nd": -0.17}}, "ground_state": {"method": "r²SCAN", "program": "our DFT code", "energy_above_hull_meV_per_atom": 0, "magnetic_order_without_4f_moments": "none"}, "notes_on_the_results": {"notes": ["The cut breaks 25.7 Nd–Pt (3.09 to 3.27 Å), 7.9 Nd–B (3.03 Å), 7.9 Nd–Nd (3.81 Å), 3.9 Pt–B (2.11 Å) and 2.0 Pt–Pt (2.91 Å) bonds per nm², for the two new faces together.", "Another cut of this face gives 1.62 J/m², as the mean of its two sides."]}, "run_times": {"this_property": ["The learned potential PET-OMat, first guess at the structure, which DFT may not use (12 atoms): 8 s on 4 vCPUs (Intel Xeon).", "The learned potential PET-OMat, screening and relaxations of candidate slabs, 4 runs (at most 112 atoms): from 34 s (1 face) to 2.9 min (13 faces) on 16 vCPUs (Intel Xeon), summing to 5.4 min.", "Our DFT code, r²SCAN relaxation in a fixed cell, 7 runs (cell with vacuum): from 42 s (36 atoms, 35 k-points, 5 steps) to 4.0 min (72 atoms, 14 k-points, 6 steps) on 16 vCPUs, summing to 18 min.", "Our DFT code, r²SCAN single point, 10 runs: from 52 s (36 atoms, 70 k-points, cell with vacuum) to 4.7 min (24 atoms, 480 k-points) on 16 vCPUs, summing to 27 min.", "Our DFT code, r²SCAN single point, 3 runs (12 atoms): from 57 s (900 k-points) to 6.0 min (960 k-points) on 4 vCPUs (Intel Xeon), summing to 11 min.", "Together these used 14 vCPU-hours.", "These runs were for 7 cuts of its faces together."]}}